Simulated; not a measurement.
{"fragment": "Ti(N(CH3)2)4", "formula": "TiC8H24N4", "face": "Al₃Ti(110)", "about": "Part of a network of reactions for the thermal atomic layer deposition of Al3Ti on itself. The slab was cut from the crystal at rev-vdW-DF2's lattice (a = 3.833, c = 8.610 Å), and is 8.1 Å thick, with its lowest 57% of atoms held and Al outermost. In rev-vdW-DF2 it had the lowest surface energy of 23 endings of 9 low-index faces that aren't polar, each in its smallest cell, at chemical potentials midway between those of the film's equilibria with its two neighbouring solids. In rev-vdW-DF2's tests of this slab with Cl, CO and an adatom, a finer k-mesh than the energies' moved an energy of adsorption by up to 0.03 eV (1.9%), a wider cell (where the site was the same) by 0.007 eV (0.5%), and more held layers by 0.07 eV (4.5%), where the percentages are of those energies' mean size.", "method": "Plane-wave PAW DFT. rev-vdW-DF2 made the structures and vibrations, from starts that learned potentials proposed, and r²SCAN+rVV10, optB88-vdW and RPBE are single points on those structures. optB88-vdW is close kin to rev-vdW-DF2, so their agreement shows little, and RPBE has no dispersion, so it binds large fragments too weakly. A star marks what is adsorbed. Each fragment is alone in its cell on a clean face, where a film that grows is crowded and rough. Energies are electronic, with no zero-point energy unless they say so. The slab is Al88Ti24, with its lowest 64 atoms held, in a cell of 1.87 nm² by 27.5 Å, with a dipole correction. Its k-mesh is 2×2 shifted for structures and 2×2 shifted for energies, which are extrapolated from a Gaussian smearing of 0.2 eV. Each energy had a search for lower electronic states. rev-vdW-DF2's also tested for a magnet, and the other methods have spin only where it found one. Free molecules and solids were relaxed in rev-vdW-DF2 too, in cells and meshes of their own, and each method has one cutoff for them and the slab. Atoms count as bonded within 1.22 times the sum of their covalent radii plus 0.1 Å, and hollows of different stacking aren't told apart. Wavenumbers are with the slab held still, so by the reduced mass the stretch of a bond to one of its atoms is too low, by up to about half where that atom is much the lighter.", "search": "The learned potential PET-MAD relaxed 112 starts, which were made by bringing the free molecule down onto the face, so a form that lies behind a barrier isn't among them. It then tried 96 changes to the lowest. Another learned potential relaxed 144 more starts. DFT relaxed 4 of the proposed structures. Its metal stayed off the slab. ", "known_errors": ["Against 9 binding energies of H, O and small molecules on Ru, Rh and Ir, derived from measurements, the mean absolute error was 0.33 eV (29% of the mean size) in rev-vdW-DF2, 0.49 (43%) in r²SCAN+rVV10, 0.33 (29%) in optB88-vdW and 0.29 (25%) in RPBE. In rev-vdW-DF2, all of them were too strong. RPBE's error is mostly that of NH₃ and two alkanes, which it binds too weakly or not at all. In rev-vdW-DF2, 7 differences between them of over 0.2 eV (0.61 on average) were 25% off, and 100% had the right sign. So rev-vdW-DF2 missed our pass mark (0.2 eV and 25%, with differences under 50% off and 85% right in sign). Trends between faces are barely tested. No measured case had a halogen, a precursor or a large ligand, or was on Mo or a compound.", "In all 26 whole reactions that were checked against tabulated enthalpies (of metal halides, carbonyls and RuO₄), all four methods put the way from the gaseous precursor to the film too far uphill, by a mean 1.6 to 1.9 eV a molecule (47% to 57% of the mean size). Their spread doesn't show this error, and how it's shared among the steps is unknown.", "A random 75 early fragments were searched again, about three times as hard and from another seed. In rev-vdW-DF2 that found a state over 0.1 eV lower (3% of a mean formation energy) in 6 of them, by at most 0.8 eV. The larger ones among them had had about 50 to 65 starts on PET-MAD, where later ones have 112."], "adsorption_energy_eV": {"reaction": "Ti(N(CH3)2)4(g) → Ti(N(CH3)2)4*", "rev-vdW-DF2": -1.54, "r²SCAN+rVV10": -1.7, "optB88-vdW": -1.66, "RPBE": 0.79, "range": "2.49 eV, 175% of their mean size (0.16 eV without RPBE)", "signs": "differ, but only by RPBE's"}, "formation_energy_eV": {"reaction": "Ti(solid) + 8 CH4(g) + 4 NH3(g) → Ti(N(CH3)2)4* + 10 H2(g)", "rev-vdW-DF2": 4.26, "r²SCAN+rVV10": 4.98, "optB88-vdW": 3.8, "RPBE": 8.52, "range": "4.72 eV, 88% of their mean size (1.18 eV without RPBE)", "signs": "agree"}, "desorption": {"about": "Whole, by detailed balance with an ideal gas, assuming that every collision sticks with no barrier, on 15 sites a nm². It may react sooner. The adsorbate's atoms vibrate harmonically on a rigid slab, with imaginary modes and those under 50 cm⁻¹ raised to that, which understates the entropy of what is loosely bound.", "°C": [200, 300, 400], "rev-vdW-DF2_zero_point_change_on_adsorbing_eV": 0.14, "free_energy_of_adsorption_at_10_Pa_eV": {"rev-vdW-DF2": [0.38, 0.77, 1.15], "r²SCAN+rVV10": [0.23, 0.61, 0.99], "optB88-vdW": [0.27, 0.66, 1.04]}, "log10_rate_constant_per_s": {"rev-vdW-DF2": [7.8, 10.5, 12.3], "r²SCAN+rVV10": [6.1, 9.1, 11.1], "optB88-vdW": [6.6, 9.5, 11.4], "range": [1.7, 1.4, 1.2]}, "unbound_at_this_structure_or_too_weakly_bound_for_a_rate_in": ["RPBE"]}, "in_rev-vdW-DF2": {"bonded": "Ti to 2 Al and 1 Ti; N to 1 Al (×2)", "bonds_to_the_slab_Å": {"Ti1–Al(s)": [3.15, 3.15], "Ti1–Ti(s)": [3.29], "N15–Al(s)": [1.95], "N24–Al(s)": [1.95]}, "own_bonds_Å": {"Ti1–N6": 1.93, "C2–N6": 1.46, "N6–C7": 1.45, "Ti1–N15": 2.38, "C11–N15": 1.47, "N15–C16": 1.48, "Ti1–N24": 2.38, "C20–N24": 1.47, "N24–C25": 1.48, "Ti1–N33": 1.93, "C29–N33": 1.45, "N33–C34": 1.46}, "bader_charge_e": -0.86, "bader_charges_e": {"Ti1": 1.69, "C2": 0.33, "N6": -1.09, "C7": 0.33, "C11": 0.31, "N15": -1.34, "C16": 0.3, "C20": 0.31, "N24": -1.34, "C25": 0.3, "C29": 0.33, "N33": -1.1, "C34": 0.33}, "work_function_eV": {"clean": 4.31, "with_it": 3.59}, "d_band_centre_of_the_bonded_atoms_when_clean_eV": 1.23, "largest_move_of_a_slab_atom_Å": 0.21, "wavenumbers_cm-1": "46 53 64 67 69 122 122 133 142 148 160 178 190 200 208 212 215 245 249 251 252 285 289 305 308 317 321 322 340 355 361 373 392 435 436 492 492 531 552 884 886 925 932 1014 1014 1032 1034 1051 1055 1069 1069 1082 1083 1098 1101 1118 1122 1124 1124 1187 1188 1222 1224 1375 1377 1378 1379 1398 1398 1401 1404 1409 1411 1411 1416 1424 1425 1428 1436 1440 1441 1442 1448 1452 1454 1462 1463 2838 2843 2857 2859 2864 2867 2873 2874 2879 2880 2905 2906 2914 2915 2939 2940 2968 2969 2977 2977 3009 3015 3019 3020", "poses_and_their_eV_above_it_on_the_structures_mesh": [["Ti to 2 Al and 1 Ti; N to 1 Al (×2)", 0.0], ["Ti to 2 Al; N to 1 Al (×2)", 0.15], ["N to 1 Al (×2)", 0.23], ["Ti to 1 Al; N to 1 Al (×2)", 0.25]], "structure_Å": "Ti1 0.00 0.00 2.09; C2 -1.60 -0.24 4.50; H3 -0.76 -0.93 4.66; H4 -2.53 -0.79 4.69; H5 -1.53 0.57 5.25; N6 -1.59 0.30 3.14; C7 -2.81 1.05 2.93; H8 -2.80 1.57 1.96; H9 -3.69 0.38 2.94; H10 -2.97 1.81 3.72; C11 0.50 -3.19 2.92; H12 0.52 -2.89 3.99; H13 1.52 -3.13 2.53; H14 0.20 -4.25 2.87; N15 -0.42 -2.34 2.15; C16 -1.78 -2.73 2.59; H17 -2.55 -2.06 2.18; H18 -1.86 -2.71 3.69; H19 -2.02 -3.76 2.26; C20 -0.50 3.19 2.92; H21 -1.52 3.13 2.53; H22 -0.52 2.89 3.98; H23 -0.20 4.25 2.87; N24 0.43 2.34 2.15; C25 1.78 2.73 2.59; H26 1.86 2.71 3.69; H27 2.03 3.76 2.26; H28 2.55 2.06 2.18; C29 2.81 -1.06 2.92; H30 2.79 -1.58 1.95; H31 2.97 -1.81 3.72; H32 3.70 -0.38 2.93; N33 1.59 -0.30 3.14; C34 1.60 0.24 4.49; H35 1.54 -0.57 5.25; H36 2.54 0.80 4.69; H37 0.76 0.93 4.66; Ti(s) 0.00 0.00 -1.21; Al(s) -0.25 -2.51 0.21; Al(s) 0.25 2.51 0.21"}, "run_times": ["a search for a fragment's poses with the learned potential PET-MAD (149 atoms): 3,230 s on 16 vCPUs (Intel Xeon).", "relaxations with a learned potential, and not DFT (149 atoms): 50 s on one shared H100.", "rev-vdW-DF2 relaxation of a slab, 5 runs (112 to 149 atoms): 39 to 350 s each on 16 vCPUs (AMD EPYC).", "rev-vdW-DF2 single point on a slab, with a search for lower electronic states, 3 runs (112 to 149 atoms): 21 to 406 s each on 16 vCPUs (AMD EPYC).", "r²SCAN+rVV10 single point on a slab, with a search for lower electronic states, 2 runs (112 to 149 atoms): 121 to 228 s each on 16 vCPUs (AMD EPYC, Intel Xeon).", "optB88-vdW single point on a slab, with a search for lower electronic states, 2 runs (112 to 149 atoms): 41 to 169 s each on 16 vCPUs (AMD EPYC, Intel Xeon).", "RPBE single point on a slab, with a search for lower electronic states, 2 runs (112 to 149 atoms): 27 to 232 s each on 16 vCPUs (AMD EPYC, Intel Xeon).", "rev-vdW-DF2 force constants of an adsorbate by finite differences in the DFT code, 7 runs (149 atoms): 761 to 5,011 s each on 16 vCPUs (AMD EPYC, Intel Xeon)."]}